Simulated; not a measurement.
{"formula": "C7H9N3O", "space_group": "P2_1/c", "property": "electric field gradients and quadrupole couplings", "method": {"name": "r²SCAN+rVV10", "program": "dft", "known_error": "In our tests on 74 crystals, 83 quadrupole couplings of various elements lay typically 10% from the measured ones, and within 25% four times in five, though small ones can be far off."}, "notes": ["The gradients are for atoms at rest. Vzz is the tensor's principal value of largest size. A coupling is the size of eQVzz/h, for the isotope's tabulated quadrupole moment Q (Stone, IAEA, INDC(NDS)-0833, 2021). A site's number counts its element's sites in the structure's order.", "Our tests had no ²H, and no ¹⁴N in a molecule. Where water or a CH₃, NH₃ or NH₄ group turns, a measured coupling is an average, and can be far smaller.", "The remaining notes are on the crystal's structure and ground state.", "In a crystal of molecules, the gap in r²SCAN+rVV10 was typically 35 to 45% narrower than by G₀W₀ in our tests."], "caution": "Some of these results are doubtful; see the notes after them.", "values": {"sites": {"C1": {"Vzz_1e21_V_per_m2": 3.28, "asymmetry": 0.53}, "C2": {"Vzz_1e21_V_per_m2": 3.2, "asymmetry": 0.12}, "C3": {"Vzz_1e21_V_per_m2": 1.75, "asymmetry": 0.41}, "C4": {"Vzz_1e21_V_per_m2": -1.13, "asymmetry": 0.86}, "C5": {"Vzz_1e21_V_per_m2": 3.07, "asymmetry": 0.89}, "C6": {"Vzz_1e21_V_per_m2": 3.33, "asymmetry": 0.1}, "C7": {"Vzz_1e21_V_per_m2": 1.64, "asymmetry": 0.46}, "H1": {"Vzz_1e21_V_per_m2": 2.89, "asymmetry": 0.09, "isotope": "2H", "quadrupole_coupling_size_MHz": 0.2, "highest_NQR_line_MHz": 0.154}, "H2": {"Vzz_1e21_V_per_m2": 2.81, "asymmetry": 0.08, "isotope": "2H", "quadrupole_coupling_size_MHz": 0.194, "highest_NQR_line_MHz": 0.15}, "H3": {"Vzz_1e21_V_per_m2": 3.42, "asymmetry": 0.16, "isotope": "2H", "quadrupole_coupling_size_MHz": 0.236, "highest_NQR_line_MHz": 0.187}, "H4": {"Vzz_1e21_V_per_m2": 3.03, "asymmetry": 0.25, "isotope": "2H", "quadrupole_coupling_size_MHz": 0.209, "highest_NQR_line_MHz": 0.17}, "H5": {"Vzz_1e21_V_per_m2": 3.18, "asymmetry": 0.21, "isotope": "2H", "quadrupole_coupling_size_MHz": 0.22, "highest_NQR_line_MHz": 0.176}, "H6": {"Vzz_1e21_V_per_m2": 3.3, "asymmetry": 0.19, "isotope": "2H", "quadrupole_coupling_size_MHz": 0.228, "highest_NQR_line_MHz": 0.182}, "H7": {"Vzz_1e21_V_per_m2": 2.88, "asymmetry": 0.09, "isotope": "2H", "quadrupole_coupling_size_MHz": 0.199, "highest_NQR_line_MHz": 0.154}, "H8": {"Vzz_1e21_V_per_m2": 3.39, "asymmetry": 0.2, "isotope": "2H", "quadrupole_coupling_size_MHz": 0.235, "highest_NQR_line_MHz": 0.188}, "H9": {"Vzz_1e21_V_per_m2": 2.87, "asymmetry": 0.05, "isotope": "2H", "quadrupole_coupling_size_MHz": 0.198, "highest_NQR_line_MHz": 0.151}, "O": {"Vzz_1e21_V_per_m2": -13.8, "asymmetry": 0.56, "isotope": "17O", "quadrupole_coupling_size_MHz": 8.51, "highest_NQR_line_MHz": 2.42}, "N1": {"Vzz_1e21_V_per_m2": -9.91, "asymmetry": 0.72, "Vzz_axis": "at 86° to the line to its nearest atom, an H", "isotope": "14N", "quadrupole_coupling_size_MHz": 4.9, "highest_NQR_line_MHz": 4.56}, "N2": {"Vzz_1e21_V_per_m2": -11.1, "asymmetry": 0.79, "Vzz_axis": "at 61° to the line to its nearest atom, an H", "isotope": "14N", "quadrupole_coupling_size_MHz": 5.48, "highest_NQR_line_MHz": 5.19}, "N3": {"Vzz_1e21_V_per_m2": -7.73, "asymmetry": 0.31, "Vzz_axis": "at 85° to the line to its nearest atom, an H", "isotope": "14N", "quadrupole_coupling_size_MHz": 3.82, "highest_NQR_line_MHz": 3.16}}}, "structure": {"cell": {"a": 5.051, "b": 14.101, "c": 10.047, "beta": 105.04}, "sites": [["C", "4e", 0.0112, 0.0476, 0.1905], ["C", "4e", 0.0293, 0.6926, 0.4614], ["C", "4e", 0.0751, 0.2228, 0.5055], ["C", "4e", 0.1204, 0.1357, 0.1469], ["C", "4e", 0.3361, 0.191, 0.5804], ["C", "4e", 0.3822, 0.1665, 0.2189], ["C", "4e", 0.4895, 0.2508, 0.1867], ["H", "4e", 0.0448, 0.678, 0.0758], ["H", "4e", 0.2342, 0.6724, 0.5189], ["H", "4e", 0.2521, 0.1288, 0.8715], ["H", "4e", 0.3091, 0.541, 0.4883], ["H", "4e", 0.3234, 0.069, 0.4687], ["H", "4e", 0.3373, 0.061, 0.7572], ["H", "4e", 0.3063, 0.7267, 0.7578], ["H", "4e", 0.3786, 0.5834, 0.8972], ["H", "4e", 0.5016, 0.1225, 0.3013], ["O", "4e", 0.1119, 0.0096, 0.3046], ["N", "4e", 0.2087, 0.509, 0.3984], ["N", "4e", 0.3518, 0.0675, 0.8601], ["N", "4e", 0.4302, 0.1052, 0.5532]], "relaxed_in": "r²SCAN+rVV10", "starting_structure": "a measured one from the Crystallography Open Database"}, "ground_state": {"method": "r²SCAN+rVV10", "program": "dft", "energy_above_hull_meV_per_atom": 180, "magnetic_order": "none"}, "notes_on_the_results": {"notes": ["By Löwdin's projections, N1's p orbital along the axis of Vzz holds 1.63 electrons, and the two across it 1.17 each on average; N2's p orbital along the axis of Vzz holds 1.75 electrons, and the two across it 1.18 each on average; N3's p orbital along the axis of Vzz holds 1.68 electrons, and the two across it 1.29 each on average. These counts move charge from anions to cations, so they compare only between sites with like neighbours, and to about 0.03 electron. In our tests such counts followed large changes of a gradient, but not always those of about 10%.", "Where the asymmetry is near 1, Vzz's sign and axis say little.", "The remaining notes are on the crystal's structure and ground state.", "Its volume ends 6% smaller and its cell's a ends 7% shorter than in the measured structure from which it began. The calculation leaves out thermal and zero-point expansion."]}, "run_times": {"this_property": ["r²SCAN+rVV10 single point with electric field gradients (80 atoms, 60 k-points): 30 s on 16 vCPUs (Intel Xeon).", "r²SCAN+rVV10 single point (80 atoms, 60 k-points): 74 s on 16 vCPUs (Intel Xeon).", "Together these used 28 vCPU-minutes."]}}